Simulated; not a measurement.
{"formula": "Cu3Ag7", "space_group": "Cm", "property": "plasma frequency and Fermi velocity", "method": {"name": "r²SCAN", "program": "The DFT code and BoltzTraP2 26.3.1", "known_error": "In our tests on 28 metals, its plasma frequencies missed the measured ones by 13% in the median and were mostly too high, most of all in the magnets Fe and FeSn, at 1.7 and 2.6 times the measured."}, "notes": ["The sums over the Fermi surface are at 300 K, without spin–orbit coupling. The plasma frequency is Drude's, unscreened. All electrons are taken to have one mean free path λ, which isn't calculated. Correlations that make electrons heavier are left out."], "caution": "Some of these results are doubtful; see the notes after them.", "structure": {"cell": {"a": 19.117, "b": 2.855, "c": 5.77, "beta": 98.7}, "sites": [["Cu", "2a", 0, 0, 0], ["Cu", "2a", -0.0001, 0, 0.5615], ["Cu", "2a", 0.4138, 0, 0.7383], ["Ag", "2a", 0.2037, 0, 0.6277], ["Ag", "2a", 0.2052, 0, 0.1372], ["Ag", "2a", 0.4201, 0, 0.24], ["Ag", "2a", 0.5884, 0, 0.3248], ["Ag", "2a", 0.5985, 0, 0.8308], ["Ag", "2a", 0.8142, 0, 0.9328], ["Ag", "2a", 0.8154, 0, 0.4434]], "relaxed_in": "r²SCAN", "starting_structure": "a calculated one from the Open Quantum Materials Database"}, "values": {"plasma_frequency_eV": 8.01, "rms_fermi_velocity_1e5_m_per_s": 12.0, "resistivity_times_mean_free_path_1e-16_ohm_m2": 9.57, "lowest_plasma_frequency_eV": 7.9, "highest_plasma_frequency_eV": 8.07, "resistivity_times_mean_free_path_along_best_axis_1e-16_ohm_m2": 9.03, "resistivity_times_mean_free_path_along_worst_axis_1e-16_ohm_m2": 10.2}, "ground_state": {"method": "r²SCAN", "program": "dft", "energy_above_hull_meV_per_atom": 63, "magnetic_order": "none"}, "notes_on_the_results": {"notes": ["The plasma frequency is 8.07 eV at 17° from c, 8.05 along b and 7.90 at 17° from the normal to the bc plane, with a root mean square of 8.01. On their own k-mesh, these sums have 0.26 states per eV and atom at the Fermi level.", "The resistivity times λ is 9.03 × 10⁻¹⁶ Ω m² along b, 9.54 at 6° from c and 10.2 at 6° from the normal to the bc plane, with a harmonic mean of 9.57.", "A check of the slopes at some points suggests that the interpolation makes the plasma frequency about 4% too low.", "The remaining notes are on the crystal's structure and ground state.", "Another structure of this formula, one from OQMD in space group P4/mmm, lies 28 meV per atom below the crystal."]}, "run_times": {"this_property": ["r²SCAN single point with band energies, 23 runs (10 atoms, 320 k-points): from 15 s (bands at 146 k-points) to 1.8 min (bands at 770 k-points) on 16 vCPUs, summing to 23 min.", "BoltzTraP2, band interpolation and Boltzmann transport, 4 runs (10 atoms, 9 bands): from 10 s (403 irreducible k-points) to 50 s (3,087 irreducible k-points) on 4 vCPUs (AMD EPYC), summing to 89 s.", "BoltzTraP2, band interpolation and Boltzmann transport (10 atoms, 9 bands, 8,466 irreducible k-points): 3.4 min on 32 vCPUs (Intel Xeon).", "Together these used 8.0 vCPU-hours."]}}